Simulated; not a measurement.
{"formula": "TlIn2CrCl6", "space_group": "P2_1/c", "property": "Bader charges", "method": {"name": "r²SCAN+U+rVV10 (U = 1 eV on Cr), with Bader's analysis of the density", "program": "our DFT code", "known_error": "In our tests on over 100 crystals, our DFT code's and VASP's mean charges of an element differed by 0.01 e in the median, and by about 0.3 e at most, in perchlorates, where our DFT code's match a calculation with all the electrons."}, "notes": ["A Bader charge is not an oxidation state: in a salt it's usually smaller, and in an alloy it also counts how the atoms share the space.", "Our own script averages the atoms' charges, and gives any maximum of the density on a bond between two like atoms of a non-metal or metalloid to those atoms.", "The values leave out spin–orbit coupling.", "The remaining notes are on the crystal's structure and ground state.", "In our tests on five chlorides and bromides, the gap in r²SCAN with a U was up to 1.5 eV too narrow.", "r²SCAN+U+rVV10 can choose the wrong magnetic order, or give one to a crystal that really has none."], "values": {"mean_charges_e": {"Tl": 0.72, "In": 0.82, "Cr": 1.66, "Cl": -0.67}, "mean_basin_volumes_Å3": {"Tl": 31.6, "In": 28.2, "Cr": 9.2, "Cl": 28.3}}, "structure": {"cell": {"a": 6.517, "b": 8.421, "c": 11.019, "beta": 117.91}, "sites": [["Tl", "2a", 0, 0, 0], ["In", "4e", 0.1956, 0.0715, 0.7505], ["Cr", "2d", 0.5, 0, 0.5], ["Cl", "4e", 0.1724, 0.1417, 0.4816], ["Cl", "4e", 0.2708, 0.7292, 0.9074], ["Cl", "4e", 0.4201, 0.0901, 0.2796]], "relaxed_in": "r²SCAN+U+rVV10 (U = 1 eV on Cr)", "starting_structure": "a calculated one from the Alexandria database"}, "ground_state": {"method": "r²SCAN+U+rVV10", "program": "our DFT code", "energy_above_hull_meV_per_atom": 41, "magnetic_order": "ferromagnetic"}, "run_times": {"this_property": ["Our DFT code, r²SCAN+U+rVV10 single point with Bader charges (20 atoms, 128 k-points, spin-polarised): 90 s on 16 vCPUs (Intel Xeon)."]}}